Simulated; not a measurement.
{"reaction": "La(allyl)3 → La(allyl)2 + allyl", "what": "Loss of allyl from tris(allyl)lanthanum as a radical, in the gas", "ligands": {"allyl": "allyl"}, "about": "Each species is calculated as one uncharged molecule in vacuum, in its lowest form found, whatever its form in a real solid, liquid or vapour. Molecules are chosen to fill series, and some have never been made.", "series": ["Loss of allyl from M(allyl)3 as a radical, in the gas", "Loss of X from LaX3 as a radical, in the gas"], "method": {"program": "The DFT code, in Gaussian basis sets, with all electrons and scalar relativity (X2C).", "structures": "Shapes, conformers and spins were searched with the learned potential OrbMol-v2. The lowest few of each spin were then relaxed in PBE0-D3(BJ), which also gave the harmonic vibrations. That used x2c-TZVPPall on C and H, and the energies' basis on other atoms.", "energies": "Single points on those structures, each with a search for lower electronic states, in x2c-TZVPPall (quadruple zeta from K on) with added diffuse functions, and with no counterpoise correction. Open shells are unrestricted, and so is a singlet where that lowers it. Each species has the spin that is lowest in ωB97M-V, which is the main method. ωB97M(2) is a double hybrid. Its second-order term can fail badly for a partly filled d shell, above all in the first row.", "CCSD(T)": "On restricted Hartree–Fock orbitals, in x2c-TZVPPall, plus MP2's change on going to x2c-QZVPPall with added diffuse functions. Hf to Hg instead have cc-pwCVTZ-PP and cc-pwCVQZ-PP, with core potentials. The valence is correlated, with any shells just under it, and the rest is frozen. It isn't extrapolated to a complete basis. Where CCSD(T)'s reference wasn't Hartree–Fock's lowest determinant, both runs of MP2 kept that reference, by maximum overlap. ", "thermal_terms": "An ideal gas at 1 bar, of rigid rotors with PBE0-D3(BJ)'s unscaled harmonic vibrations. The entropy of modes under about 100 cm⁻¹ is damped by Grimme's formula. Only one conformer counts, so entropies and free energies of floppy molecules are rough. All the methods share these terms, and the spin–orbit shift.", "charges_and_bond_orders": "Intrinsic charges and spin populations come from the DFT code's own form of intrinsic atomic orbitals, and bond orders are Wiberg–Mayer indices in similar orbitals.", "spin_orbit_coupling": "Its shift is that of self-consistent two-component PBE0, in a triple-zeta basis with spin–orbit core potentials on heavy atoms. A light degenerate radical has its first-order lowering instead, and a free F, Cl or Br atom has its hydride's shift plus that lowering (an atom's from the DFT code's built-in PBE atom)."}, "check_against_measurements": "This reaction counts as unchecked, as the check had too few cases like it. On 30 measured transition metals' bond enthalpies (nearly all to F, Cl or methyl, and none of them to Zr or Hf), ωB97M-V is off by a mean of 18 kJ/mol (4.8%), and passes the marks that were set beforehand.", "check_of_the_search": "Of 139 random reactions that were searched again, with 2.5 times the effort and other random starts, 0 of 263 species and 2 of 32 saddles came out over 4 kJ/mol lower. The largest fall in a barrier was 41 kJ/mol (13%). The reaction enthalpies moved by a mean of 0.1 kJ/mol (0.04%). That leaves out 1 whose repeat hadn't ended.", "doubts": ["Some of these results are doubtful; see the notes after them."], "products_less_reactants": {"enthalpy_at_298_K_kJ_per_mol": {"ωB97M-V": 302.3, "PBE0-D3(BJ)": 279.6, "r²SCAN-D4": 267.5, "ωB97M(2)": 298.9, "CCSD(T)": 294.4}, "agreement": "The 5 values agree on its sign. They span 35 kJ/mol, or 11% of ωB97M-V's.", "its_parts_kJ_per_mol": {"ωB97M-V electronic energy": 310.8, "spin–orbit shift": -0.2, "PBE0-D3(BJ) zero-point energy": -8.5, "heating to 298 K": 0.2}, "PBE0-D3(BJ)_entropy_at_298_K_J_per_mol_K": 182, "ωB97M-V_Gibbs_energy_at_1_bar_kJ_per_mol": {"298 K": 248, "500 K": 209, "700 K": 170}, "D3(BJ)_dispersion's_part_of_PBE0's_value_kJ_per_mol": 16.3}, "the_broken_bond_in_PBE0-D3(BJ)": {"ligand": "allyl", "binds": "by 3 of its 3 possible donor atoms", "distances_Å": {"La–C": [2.65, 2.748, 2.761]}, "sum_of_those_bonds'_orders": 1.03, "ligand's_intrinsic_charge_e": -0.37, "ligand's_Bader_charge_e": -0.61, "electronic_energy_to_part_the_unrelaxed_fragments_kJ_per_mol": 326, "their_relaxation_afterwards_kJ_per_mol": {"the rest": -16, "the ligand": -22}}, "ceilings_on_the_rate": {"method": "A rough ceiling, as no path was searched: the equilibrium constant, times the rate at which the two products would rejoin if every collision of hard spheres 5 Å across did so, and at most kT/h. A barrier to rejoining, a change of spin or the need to line up makes the real rate lower, perhaps by powers of ten. It's the forward rate alone, in the high-pressure limit, so a small molecule at a reactor's pressure can be far slower, and a surface far faster. The rates aren't checked against measurements, and an error of 10 kJ/mol changes one 8-fold at 300 °C. The methods share their entropies, whose error can be tenfold too, and isn't in the spread.", "200 °C": {"log10_of_the_rate_per_s": {"ωB97M-V": -13.8, "PBE0-D3(BJ)": -11.3, "r²SCAN-D4": -10.0, "ωB97M(2)": -13.5, "CCSD(T)": -13.0}, "spread_across_methods_in_powers_of_ten": 3.8, "in_ωB97M-V": {"set_by": "the products' parting", "ΔH_kJ_per_mol": 300, "log10_of_the_prefactor_of_exp(−ΔH/RT)_per_s": 19.3}}, "300 °C": {"log10_of_the_rate_per_s": {"ωB97M-V": -8.0, "PBE0-D3(BJ)": -5.9, "r²SCAN-D4": -4.8, "ωB97M(2)": -7.7, "CCSD(T)": -7.3}, "spread_across_methods_in_powers_of_ten": 3.2, "in_ωB97M-V": {"set_by": "the products' parting", "ΔH_kJ_per_mol": 299, "log10_of_the_prefactor_of_exp(−ΔH/RT)_per_s": 19.2}}, "400 °C": {"log10_of_the_rate_per_s": {"ωB97M-V": -3.9, "PBE0-D3(BJ)": -2.1, "r²SCAN-D4": -1.2, "ωB97M(2)": -3.6, "CCSD(T)": -3.3}, "spread_across_methods_in_powers_of_ten": 2.7, "in_ωB97M-V": {"set_by": "the products' parting", "ΔH_kJ_per_mol": 297, "log10_of_the_prefactor_of_exp(−ΔH/RT)_per_s": 19.2}}}, "species": [{"species": "La(allyl)3", "name": "tris(allyl)lanthanum", "formula": "C9H15La", "spin": "singlet", "starts_relaxed": {"by the learned potential": 32, "by DFT, until clearly higher": 2}, "in_PBE0-D3(BJ)": {"bonds_to_the_centre": [{"ligand": "allyl", "count": 3, "binds": "by 3 of its 3 possible donor atoms", "distances_Å": {"La–C": [2.65, 2.748, 2.761]}, "sum_of_those_bonds'_orders": 1.03, "ligand's_intrinsic_charge_e": -0.37}], "angles_degrees": {"allyl–La–allyl": [113]}, "centre's_charge_e": {"intrinsic": 1.11, "Bader": 1.82}, "dipole_moment_D": 1.67, "highest_filled_level_eV": -5.59, "orbital_gap_eV": 4.5, "zero_point_energy_kJ_per_mol": 539.9, "entropy_at_298_K_J_per_mol_K": 481, "strongest_harmonic_infrared_bands_[cm⁻¹,km/mol]": [[279, 66], [710, 134], [748, 64], [823, 330], [1595, 283]], "atoms_Å": "La 0.000 0.000 0.000; C -1.500 0.997 2.093; C -1.985 -0.274 1.880; C -1.222 -1.447 1.853; H -0.568 1.147 2.636; H -2.140 1.863 2.001; H -2.995 -0.346 1.477; H -0.317 -1.495 2.464; H -1.709 -2.400 1.689; C -1.944 1.224 -1.532; C -1.035 0.728 -2.439; C -0.593 -0.598 -2.513; H -2.672 0.563 -1.065; H -2.159 2.282 -1.477; H -0.448 1.464 -2.989; H -1.275 -1.393 -2.201; H 0.119 -0.885 -3.276; C 2.541 0.581 0.479; C 1.916 1.782 0.835; C 1.096 2.535 0.025; H 2.812 0.425 -0.568; H 3.178 0.075 1.193; H 1.895 2.018 1.899; H 0.574 3.400 0.407; H 1.179 2.466 -1.058"}}, {"species": "La(allyl)2", "name": "bis(allyl)lanthanum", "formula": "C6H10La", "spin": "doublet", "⟨S²⟩_in_ωB97M-V": 0.751, "starts_relaxed": {"by the learned potential": 32, "by DFT, until clearly higher": 5}, "in_PBE0-D3(BJ)": {"bonds_to_the_centre": [{"ligand": "allyl", "count": 2, "binds": "by 3 of its 3 possible donor atoms", "distances_Å": {"La–C": [2.63, 2.655, 2.716]}, "sum_of_those_bonds'_orders": 1.16, "ligand's_intrinsic_charge_e": -0.37}], "angles_degrees": {"allyl–La–allyl": [126]}, "centre's_charge_e": {"intrinsic": 0.74, "Bader": 1.31}, "centre's_intrinsic_spin_population": 0.93, "dipole_moment_D": 1.82, "highest_filled_level_eV": -3.41, "orbital_gap_eV": 1.99, "zero_point_energy_kJ_per_mol": 357.6, "entropy_at_298_K_J_per_mol_K": 406, "strongest_harmonic_infrared_bands_[cm⁻¹,km/mol]": [[702, 72], [821, 222], [1002, 60], [1261, 59], [1574, 156]], "atoms_Å": "La 0.000 0.000 0.000; C -1.631 0.239 2.050; C -0.524 0.973 2.480; C 0.777 0.494 2.490; H -2.617 0.685 2.060; H -1.615 -0.850 2.170; H -0.660 2.046 2.607; H 0.951 -0.581 2.603; H 1.601 1.131 2.775; C 2.360 1.032 -0.646; C 1.500 1.672 -1.527; C 0.587 1.013 -2.354; H 3.001 1.599 0.015; H 2.692 0.014 -0.867; H 1.380 2.747 -1.411; H 0.835 0.007 -2.709; H -0.060 1.583 -3.009"}}, {"species": "allyl", "name": "allyl radical", "formula": "C3H5", "smiles": "[CH2]C=C", "spin": "doublet", "⟨S²⟩_in_ωB97M-V": 0.783}], "notes_on_the_results": {"doubts": ["The DFT code warned of allyl in CCSD(T) (reference not lowest), so that method's value is less sure."]}, "run_times": ["search over shapes, conformers and spins, with the learned potential OrbMol-v2, 3 runs (8 to 25 atoms): 24 to 254 s each on 4 vCPUs (AMD EPYC).", "PBE0-D3(BJ) relaxations and vibrations, in the DFT code (25 atoms): 409 s on 16 vCPUs (AMD EPYC).", "single points in four functionals, with PBE0's charges and bond orders, in the DFT code (25 atoms): 300 s on 16 vCPUs (Intel Xeon).", "PBE0-D3(BJ) relaxations and vibrations, in the DFT code (17 atoms): 1,162 s on 8 vCPUs (AMD EPYC).", "single points in four functionals, with PBE0's charges and bond orders, in the DFT code (17 atoms): 668 s on 8 vCPUs (AMD EPYC).", "PBE0-D3(BJ) relaxations and vibrations, in the DFT code (8 atoms): 36 s on 4 vCPUs (AMD EPYC).", "single points in four functionals, with PBE0's charges and bond orders, in the DFT code (8 atoms): 14 s on 4 vCPUs (AMD EPYC).", "PBE0 single points without and with spin–orbit coupling, in the DFT code, 2 runs (17 to 25 atoms): 30 to 119 s each on 8 vCPUs (AMD EPYC).", "CCSD(T) in a triple-zeta basis, and MP2 in a quadruple-zeta one, in the DFT code (25 atoms): 44 s on one H200.", "CCSD(T) in a triple-zeta basis, and MP2 in a quadruple-zeta one, in the DFT code, in which at least one calculation stopped for want of memory (17 atoms): 450 s on 16 vCPUs (AMD EPYC).", "CCSD(T) in a triple-zeta basis, and MP2 in a quadruple-zeta one, in the DFT code (17 atoms): 3,083 s on 32 vCPUs (AMD EPYC).", "PBE0 single points without and with spin–orbit coupling, in the DFT code (8 atoms): 6 s on 4 vCPUs (AMD EPYC).", "CCSD(T) in a triple-zeta basis, and MP2 in a quadruple-zeta one, in the DFT code, 2 runs (8 atoms): 27 to 34 s each on 8 vCPUs (AMD EPYC).", "PBE0-D3(BJ) single points of the two unrelaxed fragments, in the DFT code (17 atoms): 42 s on 8 vCPUs (AMD EPYC)."]}